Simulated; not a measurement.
{"formula": "Sr2MgWO6", "space_group": "I4/m", "property": "point defect", "of": {"defect": "O vacancy", "site": ["O", "8h", 0.2238, 0.2946, 0]}, "method": {"name": "DD-RSH-CAM supercell at one k-point, with the atoms held where r²SCAN left them after a search in PBEsol, and corrected for its size, with a higher spin's energy counted from its closed shell's by a second code", "program": "VASP 6.6.1, with our DFT code for the band gap and the permittivities, our DFT code for the energy of a higher spin against its closed shell, and pydefect 0.10.1 for the correction", "known_error": "Seven anion vacancies' levels were 0.2 eV from measured ones on average. None of those checks against measurement had a state whose energy was counted from its closed shell's by a second code, as one is here."}, "notes": ["The remaining notes are on the crystal's structure and ground state.", "In a wide-gap oxide of Ti, V, Nb, Ta, Mo or W, the gap in r²SCAN is typically 0 to 15% below the measured edge of absorption, by our tests."], "caution": "Some of these results are doubtful; see the notes after them.", "values": {"host_band_gap_eV": 5.75, "stable_charges": [2, 1, 0], "further_charges_may_be_stable": true, "transition_levels": [{"charges": "+2/+1", "above_valence_band_eV": 4.4, "below_conduction_band_eV": 1.35}, {"charges": "+1/0", "above_valence_band_eV": 4.51, "below_conduction_band_eV": 1.25}]}, "structure": {"cell": {"a": 5.57, "c": 7.971}, "sites": [["Sr", "4d", 0, 0.5, 0.25], ["Mg", "2a", 0, 0, 0], ["W", "2b", 0, 0, 0.5], ["O", "4e", 0, 0, 0.259], ["O", "8h", 0.2238, 0.2946, 0]], "relaxed_in": "r²SCAN", "starting_structure": "a calculated one from the Materials Project"}, "ground_state": {"method": "r²SCAN", "program": "our DFT code", "energy_above_hull_meV_per_atom": 0, "magnetic_order": "none"}, "notes_on_the_results": {"notes": ["Charges from +2 to 0 were calculated, in a supercell of 60 atoms whose images lie 9.7 Å apart. There, at one mean-value k-point, away from Γ, VASP relaxed eight defect structures with PBEsol, and then, with r²SCAN, the best at each charge that the defect held. A relaxation stops, often at its first step in the second functional, once it is predicted to gain under 4 meV more in the first or 8 meV in the second, and that gain is counted. One that runs out of steps may have up to 50 meV left. The size correction (after Kumagai and Oba) uses a static permittivity of 19 to 22 by axis. Of two sites it is on the one that is lowest at a charge of +2, by 0.02 eV in PBEsol. Its other charges were started only there, and on another site its levels may differ.", "VASP then ran DD-RSH-CAM on three of the defect's structures and on the perfect cell, with the atoms held. Those are the states that were stable in r²SCAN or might become so, and the hybrid hasn't tested any other charge. The valence-band top is the perfect cell's highest level, moved by r²SCAN's step from its k-point to the true top, and the gap of 5.8 eV is DD-RSH-CAM's by our DFT code. These values leave out spin–orbit coupling, which narrows the ground state's gap by 0.02 eV. DD-RSH-CAM's share of exact exchange falls from 100% at short range to 25% at long range, which is the inverse of the crystal's electronic permittivity, and is half way between at 0.3 Å. Where a band edge is made of d levels whose shell isn't full, DD-RSH-CAM's gap can be far too wide: by 1 to 3 eV in the monoxides from MnO to NiO (Liu et al., 2020, J. Phys.: Condens. Matter 32, 015502). In our tests it is 0.7 eV too wide in TiO₂, whose shell is empty, and in LiCoO₂, whose cobalt has no moment, it is 6.5 eV where HSE06 gives 4.2.", "As the Fermi level rises through the gap, the defect's charge goes from +2 to +1, then 0. (+2/+1) lies 4.40 eV above the valence-band top and 1.35 eV below the conduction-band bottom. (+1/0) lies 4.51 eV above the valence-band top and 1.25 eV below the conduction-band bottom. No negative state was found to be stable in the gap.", "Counting from the valence-band top, the study from r²SCAN's energies, in HSE06's gap of 4.5 eV, has (+2/+1) at 3.46 eV; (+1/0) at 3.93 eV. That puts (+2/+1) 1.00 eV and (+1/0) 0.53 eV below HSE06's conduction-band bottom.", "At a charge of +2, its nearest W (at first 1.92 Å away) moves about 0.2 Å outwards, and its nearest Mg (at first 2.06 Å away) moves about 0.15 Å outwards. At a charge of +1, with one unpaired electron and 56% of the atoms' spin on one W, its nearest W (at first 1.92 Å away) moves about 0.05 Å outwards, and its nearest Mg (at first 2.06 Å away) moves about 0.1 Å outwards. At a charge of 0, with two unpaired electrons and 54% of the atoms' spin on one W, its nearest W (at first 1.92 Å away) moves by under 0.05 Å on average, and its nearest Mg (at first 2.06 Å away) moves about 0.05 Å outwards.", "Where a closed shell's last filled and first empty orbitals lay close in energy and were at least partly localised, our DFT code relaxed it in r²SCAN both without spin and as a triplet. For the charge of 0, where they lay 0.76 eV apart, the triplet was then relaxed in VASP too, and there it lies 0.03 eV higher than the closed shell. So the spin at 0 is unsure in r²SCAN. Our DFT code then ran DD-RSH-CAM on both spins, each held at its own structure in r²SCAN. The higher spin's energy is VASP's for the closed shell plus our DFT code's difference, and its atoms' spins are our DFT code's, by Hirshfeld's partition. In DD-RSH-CAM the triplet at 0 is 0.18 eV lower than the closed shell, and takes its place. No state with opposed spins and no net moment was sought.", "At a charge of +1, DD-RSH-CAM leaves a force of 1.1 eV/Å, net of any in the perfect cell, on an atom, so that state might gain up to some tenths of an eV by relaxing.", "No run was made at a negative charge, since the search stops where PBEsol shows no level of the defect's own for more electrons, so such a state isn't ruled out.", "Each charge's spin was chosen at a k-point that splits degenerate levels, and in PBEsol unless another came close there or a triplet was run as above, so a higher one may be the true one.", "The charge +1 is stable by only 0.05 eV, which is within this method's error, so it may not be stable at all."]}, "run_times": {"this_property": ["Our DFT code, r²SCAN DFPT permittivity and Born charges with their ground state (10 atoms, 4×4×4 k-mesh, further k-points of its own for the field's response): 18 s on 4 vCPUs (AMD EPYC).", "Our DFT code, RPA@r²SCAN dielectric matrix at one q-point with its ground state (10 atoms, 4 k-points, 1,110 empty bands, 150 eV screening cutoff): 10 s on 16 vCPUs (AMD EPYC).", "Our DFT code, DD-RSH-CAM single point (10 atoms, 4×4×4 k-mesh): 18 s on 16 vCPUs (AMD EPYC).", "Our DFT code, DD-RSH-CAM's screened stand-in single point with band energies (10 atoms, 4×4×4 k-mesh, bands at 5 k-points): 45 s on 16 vCPUs (AMD EPYC).", "Our DFT code, HSE06 single point with band energies (10 atoms, 4×4×4 k-mesh, bands at 5 k-points): 20 s on 16 vCPUs (AMD EPYC).", "Our DFT code, r²SCAN single point with band energies (10 atoms, 6×6×6 k-mesh, bands at 4 k-points): 6 s on 4 vCPUs (AMD EPYC).", "Our DFT code, r²SCAN DFPT Γ-point phonons, permittivity and Born charges with their ground state (10 atoms, 4×4×4 k-mesh, further k-points of its own for the field's response): 9 s on 16 vCPUs (AMD EPYC).", "pydefect, finite-size charge corrections, 9 runs: 2 to 3 s each on 4 vCPUs (AMD EPYC), summing to 23 s.", "Our DFT code, r²SCAN relaxation of a supercell's atoms, to compare its spins, 2 runs (59 atoms, 1 k-point): 81 s (2 steps) and 9.3 min (spin-polarised, 7 steps) on 4 vCPUs (Intel Xeon).", "Our DFT code, DD-RSH-CAM single point of a supercell, to compare its spins, 2 runs (59 atoms, 1 k-point): 93 s and 4.0 min (spin-polarised) on 4 vCPUs (Intel Xeon).", "Its runs, timed or not, include those on the perfect crystal, and the semilocal search for the defect's structures."]}}